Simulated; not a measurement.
{"formula": "Zr3MoAl8", "space_group": "R3m", "property": "plasma frequency and Fermi velocity", "method": {"name": "r²SCAN", "program": "The DFT code and BoltzTraP2 26.3.1", "known_error": "In our tests on 28 metals, its plasma frequencies missed the measured ones by 13% in the median and were mostly too high, most of all in the magnets Fe and FeSn, at 1.7 and 2.6 times the measured."}, "notes": ["BoltzTraP2 interpolated the bands from 132 irreducible k-points. The sums over the Fermi surface are at 300 K, without spin–orbit coupling. The plasma frequency is Drude's, unscreened. All electrons are taken to have one mean free path λ, which isn't calculated. Correlations that make electrons heavier are left out."], "structure": {"cell": {"a": 5.222, "c": 25.617}, "sites": [["Zr", "3a", 0, 0, 0], ["Zr", "3a", 0, 0, 0.1274], ["Zr", "3a", 0, 0, 0.5053], ["Mo", "3a", 0, 0, 0.6258], ["Al", "3a", 0, 0, 0.3144], ["Al", "3a", 0, 0, 0.815], ["Al", "9b", 0.1665, 0.8335, 0.397], ["Al", "9b", 0.166, 0.834, 0.8987]], "relaxed_in": "r²SCAN", "starting_structure": "a calculated one from the Alexandria database"}, "values": {"plasma_frequency_eV": 2.95, "rms_fermi_velocity_1e5_m_per_s": 4.07, "resistivity_times_mean_free_path_1e-16_ohm_m2": 24.9, "lowest_plasma_frequency_eV": 2.91, "highest_plasma_frequency_eV": 2.97, "resistivity_times_mean_free_path_along_best_axis_1e-16_ohm_m2": 24.2, "resistivity_times_mean_free_path_along_worst_axis_1e-16_ohm_m2": 26.5}, "ground_state": {"method": "r²SCAN", "program": "dft", "energy_above_hull_meV_per_atom": 92, "magnetic_order": "none"}, "notes_on_the_results": {"notes": ["The plasma frequency is 2.97 eV in the ab plane and 2.91 along c, with a root mean square of 2.95. On their own k-mesh, these sums have 0.34 states per eV and atom at the Fermi level.", "The resistivity times λ is 24.2 × 10⁻¹⁶ Ω m² in the ab plane and 26.5 along c, with a harmonic mean of 24.9."]}, "run_times": {"this_property": ["r²SCAN single point with band energies (12 atoms, 256 k-points, bands at 48 k-points): 12 s on 4 vCPUs (AMD EPYC).", "r²SCAN single point with band energies, 2 runs (12 atoms, 256 k-points): 8 s (bands at 132 k-points) and 11 s (bands at 320 k-points) on 16 vCPUs (AMD EPYC).", "BoltzTraP2, band interpolation and Boltzmann transport, 2 runs (12 atoms): 3 s (5 bands, 48 irreducible k-points) and 3 s (6 bands, 132 irreducible k-points) on 4 vCPUs (Intel Xeon).", "Together these used 6.3 vCPU-minutes."]}}